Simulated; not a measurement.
{"material": "amorphous In₆₀Sn₄₀ oxide", "family": "amorphous oxide semiconductors", "design": {"base": "Sn", "second": "In", "second_percent": 60, "third": null, "third_percent": 0, "fourth": null, "fourth_percent": 0}, "nominal_atomic_percent": {"In": 22.22, "O": 62.96, "Sn": 14.81}, "method": "One cell of this glass, which learned potentials quenched from the melt and DFT then relaxed. One cell's values scatter about the glass's. Springs kept the hot anions from pairing. So fast a quench leaves more disorder than a real glass has, and the composition may really crystallise or unmix. VASP then calculated the cells in r²SCAN+rVV10 at one k-point, without spin. A cell counts as relaxed if no force is over 0.15 eV/Å. A learned potential proposes how the ions follow a strain or a field, and directions in which it slides are pinned. That can leave one cell's modulus a fifth too high. The moduli are Voigt's averages, an upper bound. Neighbours are counted within 1.32 times the cation's usual distance to its three nearest anions, and their means are over the cations. The mean bond length averages each kind of bond's median. The formation energy is from the elements' crystals and molecules, whose runs had their own cutoff and k-meshes, with no correction. The electrons' responses are plain r²SCAN's. ε∞ is from our DFT code, by perturbation theory on a 3×3×3 mesh, with the cells as VASP had relaxed them. The ions' part of κ is VASP's, with Born charges from a finite field at one k-point. The spectrum is VASP's, of independent electrons on a 3×3×3 mesh, with the empty bands raised by HSE06's shift. Tauc's line is fitted where α is 30,000 to 200,000 per cm, and no gap is given where it ends well below the cells' lowest transitions. The index is at 633 nm, from our DFT code's ε∞, with that spectrum's dispersion.", "check_against_measurements": {"summary": "Against measurements on dense films and bulk glasses of oxides and oxynitrides, this method's mean error, and its root-mean-square error in a change, were: density 1% low and 5% (45 cases); Young's modulus 18% low and 21% (29 cases); index 1% high and 3% (34 cases); dielectric constant κ 3% low and 37% (76 cases); Tauc gap 13% low and 23% (31 cases, and 1 with no value). Over amorphous materials of all sorts, they were 1% high and 2% for 50 bond lengths, and 1% high and 13% for 53 coordination numbers. No formation energy or thermal conductivity was compared. Those cases had ε∞ from VASP's finite field at one k-point, so the index and κ with our DFT code's ε∞ haven't been compared with measurements.", "properties": {"density": {"bar": "met", "least_change_taken_as_resolved": "12%"}, "Young's modulus": {"bar": "missed, with an error in a change of 21% (23% among films), against a bar of 11% and 64% for predicting no change", "least_change_taken_as_resolved": "26%"}, "refractive index": {"bar": "missed, with an error in a change of 4.1% among films, against a bar of 3.5% and 19% for predicting no change", "least_change_taken_as_resolved": "7%"}, "dielectric constant κ": {"bar": "missed, with an error in a change of 37% (45% among films), against a bar of 15% and 90% for predicting no change", "least_change_taken_as_resolved": "57%"}, "mean bond length": {"bar": "missed, with an error in a change of 2.7% among films, against a bar of 2% and 22% for predicting no change", "least_change_taken_as_resolved": "4%"}, "mean coordination number": {"bar": "missed, with an error in a change of 13% (15% among films), against a bar of 10% and 69% for predicting no change", "least_change_taken_as_resolved": "17%"}}}, "atoms_in_the_cell": {"In": 22, "O": 61, "Sn": 14}, "density_g_per_cm3": 6.885, "youngs_modulus_gpa": 136.043, "mean_coordination": 5.778, "mean_bond_length_angstrom": 2.123, "formation_energy_ev_per_atom": -1.801, "static_dielectric_constant": 15.742, "refractive_index": 2.188, "bulk_modulus_gpa": 132.675, "shear_modulus_gpa": 51.178, "electronic_dielectric_constant": 4.484, "hse06_gap_between_levels_at_gamma_ev": 2.115, "failures": [], "structure_from_the_learned_potential": {"cubic_cell_side_angstrom": 10.767, "positions_angstrom": {"In": [[2.342, 3.252, 3.31], [1.691, 7.726, 4.617], [1.493, 9.776, 8.604], [7.681, 10.501, 2.576], [7.228, 2.246, 10.564], [1.527, 2.729, 9.933], [9.588, 4.969, 9.697], [8.804, 2.532, 4.813], [4.322, 4.252, 0.643], [9.335, 7.423, 7.968], [5.455, 2.395, 3.152], [3.908, 4.561, 6.009], [7.458, 5.113, 1.897], [9.409, 5.737, 4.34], [0.646, 0.092, 3.203], [2.204, 1.648, 6.231], [3.918, 10.481, 3.825], [4.021, 0.491, 0.816], [9.024, 8.073, 1.02], [4.071, 9.192, 6.816], [1.082, 5.671, 1.552], [2.605, 6.274, 9.072]], "O": [[3.068, 5.104, 2.185], [8.552, 1.283, 1.12], [5.956, 3.055, 9.073], [10.721, 8.929, 7.435], [3.816, 2.697, 7.175], [4.744, 4.197, 4.043], [2.932, 4.297, 9.951], [0.227, 9.345, 4.558], [4.064, 7.889, 2.224], [3.042, 0.16, 7.606], [5.668, 5.985, 1.433], [8.513, 3.965, 3.256], [6.11, 3.333, 1.338], [7.246, 1.375, 3.856], [2.484, 5.428, 7.255], [0.451, 6.223, 5.209], [4.701, 1.389, 4.914], [8.078, 9.127, 7.338], [0.979, 9.568, 10.645], [5.408, 0.248, 2.355], [7.66, 5.75, 8.5], [0.79, 3.031, 7.861], [9.712, 4.09, 5.801], [1.212, 7.556, 2.542], [8.857, 3.448, 8.373], [2.006, 3.642, 5.35], [0.213, 0.787, 6.438], [5.516, 5.168, 7.186], [7.049, 8.695, 1.586], [5.821, 0.157, 7.548], [3.905, 9.251, 0.047], [3.423, 6.47, 4.882], [8.523, 6.943, 5.868], [8.222, 9.492, 4.498], [5.83, 0.562, 10.119], [9.342, 6.969, 10.112], [0.469, 4.137, 2.833], [6.399, 6.701, 3.953], [2.466, 10.266, 2.183], [8.524, 0.844, 6.251], [6.932, 2.846, 6.016], [2.176, 1.236, 4.142], [6.398, 8.368, 9.587], [8.521, 3.917, 0.465], [8.81, 9.603, 10.205], [3.197, 1.469, 9.978], [8.285, 1.092, 8.989], [9.805, 9.857, 1.948], [0.522, 1.615, 1.023], [5.641, 7.842, 6.858], [10.06, 1.657, 3.432], [9.146, 6.388, 2.29], [4.642, 6.477, 9.928], [2.84, 8.218, 8.203], [0.293, 4.147, 0.181], [2.896, 9.312, 5.144], [0.27, 0.877, 9.234], [5.664, 9.699, 5.105], [1.752, 6.919, 0.036], [10.708, 5.83, 8.124], [3.641, 2.417, 1.864]], "Sn": [[9.906, 2.947, 1.816], [6.463, 0.776, 5.688], [9.86, 1.773, 7.825], [7.055, 3.961, 7.623], [10.157, 0.122, 0.173], [2.279, 8.539, 1.118], [4.588, 1.51, 8.547], [7.262, 10.122, 8.974], [4.543, 6.174, 3.296], [5.394, 7.973, 0.631], [9.702, 9.889, 5.958], [0.721, 4.74, 6.599], [6.959, 8.075, 5.286], [5.915, 6.728, 8.438]]}}, "structure_relaxed_by_dft": {"cubic_cell_side_angstrom": 10.759, "positions_angstrom": {"In": [[2.328, 3.232, 3.296], [1.686, 7.716, 4.621], [1.5, 9.771, 8.605], [7.673, 10.49, 2.58], [7.22, 2.247, 10.558], [1.523, 2.723, 9.925], [9.593, 4.963, 9.698], [8.787, 2.531, 4.808], [4.314, 4.26, 0.628], [9.328, 7.42, 7.972], [5.453, 2.397, 3.136], [3.907, 4.552, 5.994], [7.456, 5.107, 1.894], [9.396, 5.728, 4.345], [0.645, 0.089, 3.193], [2.207, 1.637, 6.213], [3.924, 10.462, 3.813], [4.019, 0.494, 0.81], [9.027, 8.064, 1.027], [4.069, 9.186, 6.812], [1.069, 5.674, 1.568], [2.591, 6.262, 9.058]], "O": [[3.063, 5.098, 2.181], [8.546, 1.282, 1.118], [5.944, 3.057, 9.067], [10.718, 8.922, 7.435], [3.817, 2.692, 7.161], [4.773, 4.203, 4.032], [2.93, 4.281, 9.926], [0.238, 9.341, 4.566], [4.064, 7.891, 2.231], [3.04, 0.159, 7.595], [5.674, 5.989, 1.423], [8.497, 3.958, 3.257], [6.106, 3.338, 1.328], [7.237, 1.373, 3.854], [2.488, 5.425, 7.239], [0.451, 6.208, 5.2], [4.686, 1.397, 4.9], [8.069, 9.123, 7.332], [0.97, 9.555, 10.64], [5.412, 0.242, 2.345], [7.645, 5.758, 8.511], [0.782, 3.028, 7.856], [9.697, 4.083, 5.804], [1.2, 7.561, 2.545], [8.847, 3.451, 8.373], [2.005, 3.634, 5.337], [0.215, 0.785, 6.437], [5.507, 5.166, 7.178], [7.045, 8.693, 1.573], [5.813, 0.162, 7.541], [3.9, 9.244, 0.039], [3.423, 6.462, 4.877], [8.513, 6.93, 5.877], [8.233, 9.475, 4.489], [5.821, 0.564, 10.114], [9.352, 6.963, 10.113], [0.458, 4.132, 2.843], [6.398, 6.704, 3.95], [2.468, 10.262, 2.174], [8.515, 0.845, 6.249], [6.918, 2.845, 6.023], [2.177, 1.225, 4.129], [6.385, 8.364, 9.576], [8.517, 3.912, 0.467], [8.798, 9.595, 10.196], [3.175, 1.445, 9.956], [8.271, 1.098, 8.978], [9.795, 9.846, 1.954], [0.528, 1.607, 1.035], [5.638, 7.838, 6.843], [10.051, 1.653, 3.439], [9.15, 6.375, 2.293], [4.633, 6.461, 9.925], [2.842, 8.208, 8.197], [0.302, 4.141, 0.194], [2.909, 9.292, 5.134], [0.253, 0.885, 9.232], [5.676, 9.703, 5.088], [1.771, 6.904, 0.047], [10.707, 5.825, 8.122], [3.638, 2.418, 1.844]], "Sn": [[9.897, 2.939, 1.82], [6.445, 0.789, 5.687], [9.845, 1.777, 7.816], [7.048, 3.969, 7.624], [10.144, 0.12, 0.176], [2.274, 8.534, 1.118], [4.577, 1.51, 8.539], [7.253, 10.117, 8.968], [4.543, 6.168, 3.292], [5.387, 7.971, 0.63], [9.701, 9.884, 5.957], [0.722, 4.733, 6.595], [6.963, 8.076, 5.28], [5.896, 6.727, 8.427]]}}, "run_times": ["r²SCAN response to a field in our DFT code, 4 runs (97 to 100 atoms): 28 s each on one H100."]}